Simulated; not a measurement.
{"formula": "PmRhTeO6", "space_group": "P-31c", "property": "orbital make-up of the electronic states", "method": {"name": "r²SCAN, with Löwdin's projections of the states", "program": "our DFT code", "known_error": "In our tests on 61 crystals, our DFT code and VASP agreed within 0.05 eV on a centre and 1 point on a share nine times in ten, but another choice of orbitals often changes a share by 10 to 60% of itself, and typically moves a centre by 0.1 eV, or by 0.3 for an early metal's d and 0.7 for a metal's p."}, "notes": ["Our DFT code projects the states on free atoms' orbitals, made orthogonal by Löwdin's method, and our own script averages over energy, so counts and shares are approximate.", "A shell's centre is the mean energy of the middle 80% of its filled states, over all its element's atoms, and its marks are the means around their 10% and 90% points. Its count includes its share of the bonds, so a formally empty shell has one too.", "What a shell has below the lowest energy that is counted, as in the 2s bands of N, O and F, is left out, so its count can be short.", "Energies are from the valence-band top, and states are counted down to −12 eV, or −17 for Te 5s. A shell may have gaps between its marks, so its centre is a mean and needn't be a level. Weight in a distant band can pull a mark far out, and the centre too.", "The shares of the highest filled and the lowest empty state are means over any states that are degenerate with them. Those within 0.3 eV can differ, since a flatter band nearby can outweigh that state.", "The rest of the states lies in shells that aren't named, such as most elements' outer s, or in no orbital, as between the atoms. Most metals' empty p shells aren't projected on, so their neighbours' counts and shares take in part of that weight.", "The d shell of Pm is wide enough to take in part of the neighbours' states, so its weight in the filled states can be too high.", "These states are calculated without spin–orbit coupling, which would split Te 5p.", "The remaining notes are on the crystal's structure and ground state.", "Pm is calculated as trivalent, with its 4f electrons held in the core, so their moment and levels are left out. Its PAW file is pslibrary's, regenerated with an added f projector that was set by agreement with VASP.", "The gap in r²SCAN is usually too narrow, but the 4f levels that are left out, above all Pr's and Tb's, can really lie inside a wide gap, and make the real one narrower still.", "The ground state's values with spin–orbit coupling are our DFT code's without it, plus the changes that VASP finds in r²SCAN, since our DFT code can't add it with our PAW files that hold 4f electrons in the core."], "values": {"filled_shells": {"Pm 5d": {"electrons_per_atom": 1.1, "centre_eV": -4.33, "lower_mark_eV": -7.0, "upper_mark_eV": -1.6}, "Rh 4d": {"electrons_per_atom": 7.3, "centre_eV": -2.02, "lower_mark_eV": -5.9, "upper_mark_eV": -0.1}, "Te 5s": {"electrons_per_atom": 0.8, "centre_eV": -10.37, "lower_mark_eV": -10.6, "upper_mark_eV": -5.4}, "Te 5p": {"electrons_per_atom": 1.2, "centre_eV": -6.66, "lower_mark_eV": -7.1, "upper_mark_eV": -4.2}, "O 2p": {"electrons_per_atom": 4.9, "centre_eV": -3.84, "lower_mark_eV": -6.6, "upper_mark_eV": -1.7}}, "shares_within_0.3_eV_of_the_valence_band_top_percent": {"Rh 4d": 65, "O 2p": 31, "Pm 5d": 1, "Te 5p": 1, "the rest": 1}, "shares_within_0.3_eV_of_the_conduction_band_bottom_percent": {"Rh 4d": 52, "O 2p": 26, "Pm 5d": 7, "Te 5p": 2, "Te 5s": 2, "the rest": 10}, "shares_of_the_highest_filled_state_percent": {"Rh 4d": 62, "O 2p": 36, "Te 5p": 1, "the rest": 1}, "shares_of_the_lowest_empty_state_percent": {"Rh 4d": 54, "O 2p": 23, "Pm 5d": 7, "Te 5p": 3, "Te 5s": 2, "the rest": 12}}, "structure": {"cell": {"a": 5.218, "c": 10.057}, "sites": [["Pm", "2b", 0, 0, 0], ["Rh", "2c", "1/3", "2/3", 0.25], ["Te", "2d", "2/3", "1/3", 0.25], ["O", "12i", 0.0137, 0.3689, 0.6427]], "relaxed_in": "r²SCAN", "starting_structure": "a calculated one from the Alexandria database"}, "ground_state": {"method": "r²SCAN", "program": "our DFT code", "energy_above_hull_meV_per_atom": 0, "magnetic_order_without_4f_moments": "none"}, "run_times": {"this_property": ["Our DFT code, r²SCAN single point with density of states (18 atoms, 108 k-points, 864-point k-mesh for the density of states): 28 s on 16 vCPUs (Intel Xeon)."]}}